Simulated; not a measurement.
{"formula": "Ni3Si", "space_group": "Pm-3m", "property": "the elastic constants, and the bulk, shear and Young's moduli, in HSE06+D3", "method": {"name": "small strains in HSE06, starting from the crystal as relaxed in HSE06+D3", "program": "dft", "run_in": "HSE06+D3", "in_general": "The crystal is relaxed in HSE06, with D3 dispersion if its ground state is in HSE06+D3 or has layers, chains or molecules, and strained slightly along each independent direction, in its magnetic order. Each cell's atoms are relaxed on a coarse k-mesh, and r²SCAN's change of stress on a fine one corrects for that, except in magnetic, correlated or nearly gapless insulators. The moduli are Hill's means at 0 K. The DFT code relaxes the crystal and each strained cell's atoms, and gives the stresses. Our own scripts combine them and fit the constants."}, "caution": "Some of these results are doubtful; see the notes after them.", "structure": {"cell": {"a": 3.415}, "sites": [["Ni", "3c", 0, 0.5, 0.5], ["Si", "1a", 0, 0, 0]], "relaxed_in": "HSE06+D3", "starting_structure": "a calculated one from the Materials Project"}, "values": {"bulk_modulus_in_HSE06+D3_in_GPa": null, "shear_modulus_in_HSE06+D3_in_GPa": null, "Young's_modulus_in_HSE06+D3_in_GPa": null}, "notes_on_the_results": {"notes": ["There are no reliable elastic constants in HSE06+D3. A strained cell lies 20.4 meV per atom lower than it would if its stress were linear in the strain, so the stresses give no reliable elastic constants. That can happen where a strain lets an open shell's orbitals or spins settle into another state, or where the crystal is near an instability.", "A linear fit to the stresses all the same gives, in GPa, C₁₁ = 201, C₁₂ = 66.3, C₄₄ = 166 (atoms relaxed under strains of about 2%). Hill's mean of those gives a bulk modulus of 111 GPa and a shear modulus of 116 GPa. These numbers may be far off, and don't count as results."]}, "run_times": {"this_calculation": ["r²SCAN+rVV10 relaxation in a fixed cell for the elastic constants, 3 runs (4 atoms, 22×22×22 k-mesh, spin-polarised, 1 step): 18 s to 5.5 min each on 16 vCPUs, summing to 7.0 min.", "HSE06+D3 relaxation in a fixed cell for the elastic constants, 3 runs (4 atoms, 9×9×9 k-mesh, spin-polarised, 1 step): 2.7 to 10 min each on 16 vCPUs, summing to 20 min.", "r²SCAN+rVV10 single point for the elastic constants, 12 runs (4 atoms, spin-polarised): from 8 s (9×9×9 k-mesh) to 57 s (22×22×22 k-mesh) on 4 vCPUs (AMD EPYC), summing to 5.6 min.", "r²SCAN+rVV10 single point for the elastic constants, 4 runs (4 atoms, 22×22×22 k-mesh, spin-polarised): 60 to 76 s each on 16 vCPUs (AMD EPYC), summing to 4.5 min.", "HSE06+D3 single point for the elastic constants, 2 runs (4 atoms, 864 k-points, spin-polarised): 7.8 to 32 min each on 16 vCPUs.", "Together these used 19 vCPU-hours."]}}